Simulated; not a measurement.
{"formula": "YNi3Sn2", "space_group": "P-62m", "property": "electric field gradients and quadrupole couplings", "method": {"name": "r²SCAN", "program": "our DFT code", "known_error": "In our tests on 74 crystals, 83 quadrupole couplings of various elements lay typically 10% from the measured ones, and within 25% four times in five, though small ones can be far off."}, "notes": ["The gradients are for atoms at rest. Vzz is the tensor's principal value of largest size. A coupling is the size of eQVzz/h, for the isotope's tabulated quadrupole moment Q (Stone, IAEA, INDC(NDS)-0833, 2021). A site's number counts its element's sites in the structure's order.", "Spin–orbit coupling is left out, which can move the gradients at and beside Sn. In our tests it moved some heavy elements' by next to nothing, and Bi's in Bi₂Se₃ by over half."], "caution": "Some of these results are doubtful; see the notes after them.", "values": {"sites": {"Y1": {"Vzz_1e21_V_per_m2": 5.85, "asymmetry": 0.0}, "Y2": {"Vzz_1e21_V_per_m2": -1.13, "asymmetry": 0.0}, "Ni1": {"Vzz_1e21_V_per_m2": 1.9, "asymmetry": 0.74, "Vzz_axis": "at right angles to c", "isotope": "61Ni", "quadrupole_coupling_size_MHz": 7.44, "highest_NQR_line_MHz": 4.04}, "Ni2": {"Vzz_1e21_V_per_m2": -2.08, "asymmetry": 0.19, "Vzz_axis": "along c", "isotope": "61Ni", "quadrupole_coupling_size_MHz": 8.16, "highest_NQR_line_MHz": 4.11}, "Sn1": {"Vzz_1e21_V_per_m2": 10.3, "asymmetry": 0.43}, "Sn2": {"Vzz_1e21_V_per_m2": 21.8, "asymmetry": 0.0}}}, "structure": {"cell": {"a": 9.219, "c": 4.221}, "sites": [["Y", "1a", 0, 0, 0], ["Y", "2d", "1/3", "2/3", 0.5], ["Ni", "3g", 0.2917, 0, 0.5], ["Ni", "6j", 0.1659, 0.7911, 0], ["Sn", "3f", 0.468, 0, 0], ["Sn", "3g", 0.7424, 0, 0.5]], "relaxed_in": "r²SCAN", "starting_structure": "a calculated one from the Materials Project"}, "ground_state": {"method": "r²SCAN", "program": "our DFT code", "energy_above_hull_meV_per_atom": 7, "magnetic_order": "none"}, "notes_on_the_results": {"notes": ["By Löwdin's projections, Ni1's d orbitals hold 8.94 electrons, and dxy + dx²−y² − (dxz + dyz)/2 − dz² is 0.00, with z along the axis of Vzz; Ni2's d orbitals hold 8.96 electrons, and dxy + dx²−y² − (dxz + dyz)/2 − dz² is 0.00, with z along the axis of Vzz. These counts move charge from anions to cations, so they compare only between sites with like neighbours, and to about 0.03 electron. A positive imbalance makes Vzz more positive, but uneven p orbitals, which aren't counted, often outweigh it.", "The gradient at Ni1 and Ni2 is less sure than the known error says. In our repeats of gradients over 0.3 × 10²¹ V/m² that passed our other checks, our DFT code's and VASP's sizes differed by over a quarter at 17 of 48 sites of Ni and 12 of 44 of Ir, against 4% of all others.", "At Y1, Y2, Sn1 and Sn2, a coarser mesh of k-points may change the gradient by up to a quarter, or by 0.04 × 10²¹ V/m² where it is small."]}, "run_times": {"this_property": ["Our DFT code, r²SCAN single point with electric field gradients, 2 runs (18 atoms): 23 s (432 k-points) and 31 s (735 k-points) on 16 vCPUs (AMD EPYC).", "Our DFT code, r²SCAN single point (18 atoms, 432 k-points): 58 s on 16 vCPUs (Intel Xeon).", "Together these used 30 vCPU-minutes."]}}